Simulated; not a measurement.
{"formula": "GeP2", "space_group": "Pbam", "property": "point defect", "of": {"defect": "Se on P's site", "site": ["P", "4g", 0.1561, 0.2957, 0]}, "method": {"name": "HSE06 supercell at one k-point, with the atoms held where r²SCAN+rVV10 left them after a search in PBEsol, and corrected for its size", "program": "VASP 6.6.1, with our DFT code for the band gap and the permittivities, and pydefect 0.10.1 for the correction"}, "notes": ["Charges from +1 to −1 were calculated, in a supercell of 72 atoms whose images lie 10.1 Å apart. There, at one mean-value k-point, away from Γ, VASP relaxed 13 defect structures with PBEsol, and then, with r²SCAN+rVV10, the best at each charge that the defect held. A relaxation stops, often at its first step in the second functional, once it is predicted to gain under 4 meV more in the first or 8 meV in the second, and that gain is counted. One that runs out of steps may have up to 50 meV left. The size correction (after Kumagai and Oba) uses a static permittivity of 9.5 to 12.1 by axis. Of three sites it is on the one that is lowest at a charge of +1, by 0.05 and 0.24 eV in PBEsol. Its other charges were started only there, and on another site its levels may differ. Of the four sites that P has, only three were calculated.", "Only the nearest neighbours are listed, so longer bonds may be left out.", "The remaining notes are on the crystal's structure and ground state.", "The gap in r²SCAN+rVV10 is typically 20 to 30% too narrow, by our tests."], "caution": "Some of these results are doubtful; see the notes after them.", "structure": {"cell": {"a": 10.056, "b": 14.477, "c": 3.504}, "sites": [["Ge", "4g", 0.0849, 0.1429, 0], ["Ge", "4h", 0.1978, 0.7686, 0.5], ["P", "4g", 0.1561, 0.2957, 0], ["P", "4g", 0.2242, 0.5486, 0], ["P", "4h", 0.0542, 0.8959, 0.5], ["P", "4h", 0.1123, 0.6121, 0.5]], "relaxed_in": "r²SCAN+rVV10", "starting_structure": "a guess, made by putting other elements into another crystal's structure, and relaxing or resizing it with learned potentials"}, "values": {"host_band_gap_eV": 1.64, "stable_charges": [1, 0], "transition_levels": [{"charges": "+1/0", "above_valence_band_eV": null, "below_conduction_band_eV": null}]}, "ground_state": {"method": "r²SCAN+rVV10", "program": "our DFT code", "energy_above_hull_meV_per_atom": 3, "magnetic_order": "none"}, "notes_on_the_results": {"notes": ["VASP then ran HSE06 on three of the defect's structures and on the perfect cell, with the atoms held. Those are the states that were stable in r²SCAN or might become so, and the hybrid hasn't tested any other charge. The valence-band top is the perfect cell's highest level, moved by r²SCAN's step from its k-point to the true top, and the gap of 1.6 eV is HSE06's by our DFT code.", "A carrier is widely spread in the hybrid. In so small a cell its exchange with itself and the size correction then make its level too deep, so that isn't settled.", "As the Fermi level rises through the gap, the defect's charge goes from +1 to 0. (+1/0) isn't settled, and came out 1.54 eV above the valence-band top and 0.10 eV below the conduction-band bottom. No negative state was found to be stable in the gap (though the crossing (0/−1) lies only 0.11 eV inside the conduction band).", "Counting from the valence-band top, the study from r²SCAN+rVV10's energies, in the same gap, has (+1/−1) at 1.55 eV.", "At a charge of +1, it has 3 Ge at 2.44 to 2.47 Å, where P had 3 Ge at 2.32 Å. At a charge of 0, with one unpaired electron and 30% of the atoms' spin on two Ge and one Se, it has 3 Ge at 2.45 to 2.50 Å, where P had 3 Ge at 2.32 Å.", "At a charge of 0 a carrier has a wide orbital, which in so small a cell gains up to 0.09 eV too much by exchange with itself, so it may be bound that much less.", "At a charge of −1 the extra electrons spread widely from each of the search's usual starting structures that settled in PBEsol, whose conduction band lies too low. So four distorted starting structures were relaxed again at a k-point where that band lies 0.18 eV higher. The lowest structure that kept those electrons localised was relaxed in r²SCAN+rVV10 at the usual k-point, and kept them there too.", "The remaining notes are on the crystal's structure and ground state.", "Learned potentials relaxed some other structures of this formula and put them higher, and DFT didn't calculate them, so one may still be lower."], "on_the_method": {"known_error": "Twenty donors' levels were 0.13 eV from measured ones on average, but the eight deeper than 0.1 eV were 0.3 off and the worst 1.2."}}, "run_times": {"this_property": ["Our DFT code, r²SCAN single point (24 atoms, 20 k-points): 12 s on 4 vCPUs (AMD EPYC).", "Our DFT code, r²SCAN single point (24 atoms, 84 k-points): 12 s on 16 vCPUs (AMD EPYC).", "Our DFT code, r²SCAN single point with band energies, 2 runs (24 atoms, 20 k-points): 8 s (bands at 14 k-points) and 15 s (bands at 43 k-points) on 16 vCPUs (AMD EPYC).", "Our DFT code, r²SCAN single point with band energies, 2 runs (24 atoms, 20 k-points): 14 s (bands at 7 k-points) and 17 s (bands at 12 k-points) on 4 vCPUs (AMD EPYC).", "Our DFT code, HSE06 single point with band energies (24 atoms, 32 k-points, bands at 3 k-points): 3.4 min on 32 vCPUs (Intel Xeon).", "Our DFT code, r²SCAN single point with band energies (24 atoms, 32 k-points, bands at 4 k-points): 28 s on 4 vCPUs (Intel Xeon).", "Our DFT code, r²SCAN DFPT Γ-point phonons, permittivity and Born charges with their ground state (24 atoms, 60 k-points, further k-points of its own for the field's response): 7.1 min on 16 vCPUs (Intel Xeon).", "pydefect, finite-size charge corrections, 15 runs: 2 to 3 s each on 4 vCPUs (AMD EPYC), summing to 37 s.", "Its runs, timed or not, include those on the perfect crystal, and the semilocal search for the defect's structures."]}}